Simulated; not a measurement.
{"formula": "In3Te", "space_group": "P4/mmm", "property": "Bader charges", "method": {"name": "r²SCAN+rVV10, with Bader's analysis of the density", "program": "our DFT code", "known_error": "In our tests on over 100 crystals, our DFT code's and VASP's mean charges of an element differed by 0.01 e in the median, and by about 0.3 e at most, in perchlorates, where our DFT code's match a calculation with all the electrons."}, "notes": ["Sites are numbered by element in the order of the structure's list, and are given only where an element's atoms differ by 0.05 e or more.", "A Bader charge is not an oxidation state: in a salt it's usually smaller, and in an alloy it also counts how the atoms share the space.", "Our own script averages the atoms' charges, and gives any maximum of the density on a bond between two like atoms of a non-metal or metalloid to those atoms.", "Electrons between the atoms, as in an electride, count as an atom's unless the density has a maximum there.", "The values leave out spin–orbit coupling."], "structure": {"cell": {"a": 3.963, "c": 7.123}, "sites": [["In", "1a", 0, 0, 0], ["In", "2h", 0.5, 0.5, 0.2549], ["Te", "1b", 0, 0, 0.5]], "relaxed_in": "r²SCAN+rVV10", "starting_structure": "a calculated one from the Alexandria database"}, "values": {"mean_charges_e": {"In": 0.25, "Te": -0.76}, "charges_of_unlike_sites_e": {"In1": 0.11, "In2": 0.33}, "mean_basin_volumes_Å3": {"In": 26.0, "Te": 33.8}}, "ground_state": {"method": "r²SCAN+rVV10", "program": "our DFT code", "energy_above_hull_meV_per_atom": 127, "magnetic_order": "none"}, "run_times": {"this_property": ["Our DFT code, r²SCAN+rVV10 single point with Bader charges (4 atoms, 1,960 k-points): 30 s on 4 vCPUs (Intel Xeon)."]}}